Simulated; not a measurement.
{"fragment": "CH3CH(CH3)NCH2", "formula": "C4H9N", "face": "Ni(111)", "about": "Part of a network of reactions for the thermal atomic layer deposition of Ni on itself. The slab was cut from the crystal at rev-vdW-DF2's lattice (a = 3.497 Å), and is 6.1 Å thick, with its lowest 50% of atoms held. It's a magnet in rev-vdW-DF2, with up to 0.7 μB on an atom, and the learned potentials that proposed its structures take no spin. In rev-vdW-DF2's tests of this slab with Cl, CO and an adatom, a finer k-mesh than the energies' moved an energy of adsorption by up to 0.01 eV (0.8%), a wider cell (where the site was the same) by 0.007 eV (0.4%), and more held layers by 0.01 eV (0.6%), where the percentages are of those energies' mean size. r²SCAN+rVV10 makes the clean slab a stronger magnet than rev-vdW-DF2 does (0.81 μB an atom against 0.65), and can stand apart on it: counted from CH₄ and H₂, it puts a C atom 0.48 eV higher, against at most 0.13 on the pure metals without spin.", "method": "Plane-wave PAW DFT. rev-vdW-DF2 made the structures and vibrations, from starts that learned potentials proposed, and r²SCAN+rVV10, optB88-vdW and RPBE are single points on those structures. optB88-vdW is close kin to rev-vdW-DF2, so their agreement shows little, and RPBE has no dispersion, so it binds large fragments too weakly. A star marks what is adsorbed. Each fragment is alone in its cell on a clean face, where a film that grows is crowded and rough. Energies are electronic, with no zero-point energy unless they say so. The slab is Ni64, with its lowest 32 atoms held, in a cell of 0.85 nm² by 25 Å, with a dipole correction. Its k-mesh is 2×2 shifted for structures and 3×3 shifted for energies, which are extrapolated from a Gaussian smearing of 0.2 eV. Each energy had a search for lower electronic states. rev-vdW-DF2's also tested for a magnet, and the other methods have spin only where it found one. Free molecules and solids were relaxed in rev-vdW-DF2 too, in cells and meshes of their own, and each method has one cutoff for them and the slab. Atoms count as bonded within 1.22 times the sum of their covalent radii plus 0.1 Å, and hollows of different stacking aren't told apart. Wavenumbers are with the slab held still, so by the reduced mass the stretch of a bond to one of its atoms is too low, by up to about half where that atom is much the lighter.", "search": "The learned potential PET-MAD relaxed 112 starts, which were made by docking it at random sites. It then tried 96 changes to the lowest. Another learned potential relaxed 144 more starts. DFT relaxed 5 of the proposed structures.", "known_errors": ["Against 9 binding energies of H, O and small molecules on Ru, Rh and Ir, derived from measurements, the mean absolute error was 0.33 eV (29% of the mean size) in rev-vdW-DF2, 0.49 (43%) in r²SCAN+rVV10, 0.33 (29%) in optB88-vdW and 0.29 (25%) in RPBE. In rev-vdW-DF2, all of them were too strong. RPBE's error is mostly that of NH₃ and two alkanes, which it binds too weakly or not at all. In rev-vdW-DF2, 7 differences between them of over 0.2 eV (0.61 on average) were 25% off, and 100% had the right sign. So rev-vdW-DF2 missed our pass mark (0.2 eV and 25%, with differences under 50% off and 85% right in sign). Trends between faces are barely tested. No measured case had a halogen, a precursor or a large ligand, or was on Mo or a compound.", "A random 75 early fragments were searched again, about three times as hard and from another seed. In rev-vdW-DF2 that found a state over 0.1 eV lower (3% of a mean formation energy) in 6 of them, by at most 0.8 eV. The larger ones among them had had about 50 to 65 starts on PET-MAD, where later ones have 112."], "first_starts_that_became_something_else_on_PET-MAD": {"CH3CH(CH3)NC* + 2 H*": 3}, "adsorption_energy_eV": {"reaction": "CH3CH(CH3)NCH2(g) → CH3CH(CH3)NCH2*", "rev-vdW-DF2": -1.48, "r²SCAN+rVV10": -1.68, "optB88-vdW": -1.49, "RPBE": -0.12, "range": "1.56 eV, 131% of their mean size (0.20 eV without RPBE)", "signs": "agree"}, "formation_energy_eV": {"reaction": "4 CH4(g) + NH3(g) → CH3CH(CH3)NCH2* + 5 H2(g)", "rev-vdW-DF2": 2.69, "r²SCAN+rVV10": 3.03, "optB88-vdW": 2.63, "RPBE": 4.63, "range": "2.00 eV, 62% of their mean size (0.40 eV without RPBE)", "signs": "agree"}, "desorption": {"about": "Whole, by detailed balance with an ideal gas, assuming that every collision sticks with no barrier, on 15 sites a nm². It may react sooner. The adsorbate's atoms vibrate harmonically on a rigid slab, with imaginary modes and those under 50 cm⁻¹ raised to that, which understates the entropy of what is loosely bound.", "°C": [200, 300, 400], "rev-vdW-DF2_zero_point_change_on_adsorbing_eV": 0.0, "free_energy_of_adsorption_at_10_Pa_eV": {"rev-vdW-DF2": [-0.11, 0.17, 0.45], "r²SCAN+rVV10": [-0.31, -0.03, 0.25], "optB88-vdW": [-0.12, 0.16, 0.44]}, "log10_rate_constant_per_s": {"rev-vdW-DF2": [2.8, 5.4, 7.3], "r²SCAN+rVV10": [0.7, 3.7, 5.8], "optB88-vdW": [2.7, 5.3, 7.2], "range": [2.1, 1.7, 1.5]}, "unbound_at_this_structure_or_too_weakly_bound_for_a_rate_in": ["RPBE"]}, "in_rev-vdW-DF2": {"bonded": "C to 1 Ni; N to 2 Ni", "bonds_to_the_slab_Å": {"C1–Ni(s)": [1.94], "N4–Ni(s)": [1.92, 1.92]}, "own_bonds_Å": {"C1–N4": 1.44, "N4–C5": 1.49, "C5–C7": 1.53, "C5–C11": 1.53}, "bader_charge_e": -0.39, "bader_charges_e": {"C1": 0.18, "N4": -0.97, "C5": 0.32, "C7": 0.02, "C11": 0.02}, "work_function_eV": {"clean": 5.33, "with_it": 4.42}, "d_band_centre_of_the_bonded_atoms_when_clean_eV": -1.46, "moment_of_the_cell_μB": {"clean": 41.45, "with_it": 40.44}, "largest_move_of_a_slab_atom_Å": 0.1, "wavenumbers_cm-1": "72 85 94 146 184 213 233 248 273 399 451 492 561 601 790 883 898 922 982 1017 1087 1098 1116 1146 1265 1317 1339 1359 1400 1424 1429 1438 1450 2775 2894 2933 2936 2956 3001 3002 3010 3015", "poses_and_their_eV_above_it_on_the_structures_mesh": [["C to 1 Ni; N to 2 Ni", 0.0], ["C to 2 Ni; H to 1 Ni; N to 2 Ni", 0.0], ["C to 2 Ni; H to 1 Ni; N to 2 Ni", 0.12], ["C to 1 Ni; N to 2 Ni", 0.13]], "structure_Å": "C1 0.00 0.00 1.89; H2 0.91 0.35 2.41; H3 -0.91 0.34 2.41; N4 0.00 -1.41 1.57; C5 -0.01 -2.40 2.68; H6 0.00 -3.40 2.17; C7 1.25 -2.30 3.53; H8 1.27 -3.11 4.27; H9 1.29 -1.34 4.07; H10 2.15 -2.38 2.90; C11 -1.29 -2.30 3.50; H12 -2.18 -2.39 2.85; H13 -1.34 -1.34 4.04; H14 -1.32 -3.11 4.25; Ni(s) 0.00 0.70 0.08; Ni(s) 1.23 -1.51 0.10; Ni(s) -1.22 -1.51 0.09"}, "run_times": ["a search for a fragment's poses with the learned potential PET-MAD (78 atoms): 658 s on 16 vCPUs (AMD EPYC).", "relaxations with a learned potential, and not DFT (78 atoms): 27 s on one shared H100.", "rev-vdW-DF2 relaxation of a slab, 6 runs (64 to 78 atoms): 78 to 562 s each on 16 vCPUs (AMD EPYC).", "rev-vdW-DF2 single point on a slab, with a search for lower electronic states, 4 runs (64 to 78 atoms): 123 to 343 s each on 16 vCPUs (AMD EPYC, Intel Xeon).", "r²SCAN+rVV10 single point on a slab, with a search for lower electronic states, 2 runs (64 to 78 atoms): 610 to 859 s each on 16 vCPUs (AMD EPYC).", "optB88-vdW single point on a slab, with a search for lower electronic states, 2 runs (64 to 78 atoms): 251 to 463 s each on 16 vCPUs (AMD EPYC, Intel Xeon).", "RPBE single point on a slab, with a search for lower electronic states, 2 runs (64 to 78 atoms): 187 to 246 s each on 16 vCPUs (Intel Xeon).", "rev-vdW-DF2 force constants of an adsorbate by finite differences in the DFT code, 3 runs (78 atoms): 928 to 1,763 s each on 16 vCPUs (Intel Xeon)."]}